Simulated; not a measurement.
{"formula": "CrMnNi2", "space_group": "I4/mmm", "property": "altermagnetism and spin splitting", "method": {"name": "r²SCAN", "program": "dft", "known_error": "Its classing of a given order agreed with a second analysis for all 137 antiferromagnets in our tests, so it is as sure as the calculated order and structure."}, "notes": ["In the calculated order, spins are opposed in all of the Cr–Mn pairs at 2.55 Å and in none at 3.60 Å. The real crystal's pattern can be another.", "The remaining notes are on the crystal's structure and ground state.", "r²SCAN puts the magnetic metals Cr, Fe and Co too low in energy beside many of their compounds, so one that has been made can seem unstable, most of all where that element is among its competing phases.", "r²SCAN can give a metal moments that are too large, or that the real one lacks, and can choose the wrong order."], "values": {"is_altermagnet": false, "largest_spin_moment_within_a_sphere_μB": 3.47}, "structure": {"cell": {"a": 3.609, "c": 7.201}, "sites": [["Cr", "2a", 0, 0, 0], ["Mn", "2b", 0, 0, 0.5], ["Ni", "4d", 0, 0.5, 0.25]], "relaxed_in": "r²SCAN", "starting_structure": "a calculated one from the Alexandria database"}, "ground_state": {"method": "r²SCAN", "program": "dft", "energy_above_hull_meV_per_atom": 20, "magnetic_order": "antiferromagnetic"}, "notes_on_the_results": {"notes": ["It isn't an altermagnet, since a translation takes one spin's atoms to the other's, which makes the two spins' bands the same at every k-point. None of the orders that were searched is one."]}}